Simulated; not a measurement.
{"formula": "ScNbSnC", "space_group": "P-3m1", "property": "relaxed structure and formation energy", "method": {"name": "r²SCAN", "program": "dft", "known_error": "On alloys and other crystals with few anions or none in our tests, it missed measured formation enthalpies by 0.05 eV per atom and volumes by 1.5% on average. Its competing phases and elements may have used any of our builds. Put on one zero, their energies agreed within 0.13 meV per atom in nine of ten, but about one magnetic run in fifty ended in another state."}, "notes": ["A learned potential took the relaxation's first steps, and DFT finished it. No distortion of lower symmetry was looked for, except any that an order of spins or orbitals brings, so the crystal may be unstable against one.", "The values with spin–orbit coupling rest on a further run, with no atom moved. All the others leave it out.", "The hull is built from a list of measured and predicted phases of these elements, in the same method. Most of those were relaxed by a learned potential and then loosely by DFT, which in a few left the potential's cell as it was.", "In our tests the cohesive energies of 22 transition metals missed by 0.4 eV per atom on average, and a compound carries its elements' errors in proportion.", "The states at the Fermi level are averaged over about 0.1 eV.", "A label such as C1 counts that element's sites, in the structure's order.", "r²SCAN puts grey tin, the reference for Sn, about 0.1 eV per atom too far below white tin, the metal (against the real difference in Mehl et al., arXiv:2010.07168). So a metal's formation energy can be about 0.1 eV too high for each Sn atom, as our fit to measured intermetallics also finds, with a wide scatter. That changes its energy above the hull only where elemental Sn is a competing phase."], "values": {"formation_energy_eV_per_atom": -0.632, "energy_above_hull_meV_per_atom": 65, "cohesive_energy_eV_per_atom": 5.97, "band_gap_eV": 0.0, "states_at_fermi_level_per_eV_per_atom": 0.56, "unenhanced_sommerfeld_coefficient_mJ_per_K2_per_mol_of_atoms": 1.31, "density_g_per_cm3": 6.58, "volume_Å3_per_atom": 16.94, "magnetic_order": "none", "formation_energy_with_spin_orbit_eV_per_atom": -0.633, "band_gap_with_spin_orbit_eV": 0.0, "states_at_fermi_level_with_spin_orbit_per_eV_per_atom": 0.56, "dimensions_of_bonding": 3, "is_polar": false, "nearest_neighbours_Å": {"Nb–C": 2.22, "Sc–C": 2.26, "Nb–Sn": 3.0}, "neighbours": {"Sc": "3 C at 2.26 Å, 9 Sc (3 at 3.09 and 6 at 3.31 Å) and 3 Sn at 3.14 Å", "Nb": "3 C at 2.22 Å, 9 Nb (3 at 2.96 and 6 at 3.31 Å) and 3 Sn at 3.00 Å", "Sn": "3 Nb at 3.00 Å, 3 Sc at 3.14 Å and 6 Sn at 3.31 Å [anticuboctahedron]", "C1": "6 Sc at 2.26 Å [CSc₆ octahedron, angles 86 to 94°]", "C2": "6 Nb at 2.22 Å [CNb₆ octahedron, angles 84 to 96°]"}, "lowest_mixture_of_other_formulas": [{"formula": "Sc4Nb2Sn3C3", "space_group": "C2/c", "share_of_atoms": 0.375, "formation_energy_eV_per_atom": -0.752, "structure_is_from": "OQMD"}, {"formula": "Nb6C5", "space_group": "C2/m", "share_of_atoms": 0.344, "formation_energy_eV_per_atom": -0.699, "structure_is_from": "the Materials Project"}, {"formula": "ScSn", "space_group": "I4_1/amd", "share_of_atoms": 0.188, "formation_energy_eV_per_atom": -0.695, "structure_is_by_analogy": true}, {"formula": "ScSn2", "space_group": "I4_1/amd", "share_of_atoms": 0.094, "formation_energy_eV_per_atom": -0.473, "structure_is_from": "the Materials Project"}], "energy_above_that_mixture_meV_per_atom": 65}, "structure": {"cell": {"a": 3.306, "c": 14.313}, "sites": [["Sc", "2d", "1/3", "2/3", 0.085], ["Nb", "2d", "1/3", "2/3", 0.4208], ["Sn", "2d", "1/3", "2/3", 0.7408], ["C", "1a", 0, 0, 0], ["C", "1b", 0, 0, 0.5]], "relaxed_in": "r²SCAN", "before_relaxation": {"source": "a calculated one from the Open Quantum Materials Database", "space_group": "P-3m1", "cell": {"a": 3.309, "c": 14.426}, "sites": [["Sc", "2d", "1/3", "2/3", 0.0845], ["Nb", "2d", "1/3", "2/3", 0.4204], ["Sn", "2d", "1/3", "2/3", 0.7415], ["C", "1a", 0, 0, 0], ["C", "1b", 0, 0, 0.5]]}}, "notes_on_the_results": {"notes": ["Through its 3 C, Sc shares edges with 3 Sc, and corners with 9 Sc (Sc–C–Sc 94 to 180°). Through its 3 C, Nb shares edges with 3 Nb, and corners with 9 Nb (Nb–C–Nb 96 to 180°). That count leaves out Sn.", "The formation energy is relative to hcp Sc (ferromagnetic in r²SCAN, unlike the real metal; the moments lower that metal by about 40 meV per Sc atom), bcc Nb, grey Sn and graphite.", "Another structure of this formula, one from OQMD in space group P6_3mc, lies 47 meV per atom below the crystal. That structure has a formation energy of −0.680 eV per atom and 16.6 Å³ per atom, and is listed with 8 atoms in its primitive cell. On its own mesh of k-points, that structure's gap is zero in r²SCAN.", "No lower state came from starting with parallel or opposed spins."]}, "run_times": {"relaxation_and_ground_state": ["The learned potential PET-MAD, first guess at the structure, which DFT may not use (8 atoms): 11 s on 4 vCPUs (AMD EPYC).", "r²SCAN single point, 9 runs: from 13 s (8 atoms, 288 k-points, light settings) to 39 s (16 atoms, 144 k-points, spin-polarised, light settings) on 4 vCPUs (Intel Xeon), summing to 3.5 min.", "r²SCAN single point, 2 runs (16 atoms, spin-polarised, light settings): 17 s (162 k-points) and 28 s (144 k-points) on 16 vCPUs (Intel Xeon).", "r²SCAN relaxation (8 atoms, 288 k-points, 6 steps): 30 s on 4 vCPUs (Intel Xeon).", "r²SCAN single point with band energies (8 atoms, 432 k-points, bands at 182 k-points): 9 s on 16 vCPUs (Intel Xeon).", "r²SCAN single point with density of states (8 atoms, 162 k-points, 1,296-point k-mesh for the density of states): 21 s on 4 vCPUs (Intel Xeon).", "r²SCAN+SOC single point with density of states (8 atoms, 162 k-points, 1,296-point k-mesh for the density of states): 15 s on 16 vCPUs (Intel Xeon).", "Together these used 36 vCPU-minutes."]}}